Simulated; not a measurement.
{"guest": "In", "face": "γ-TiAl(110)", "about": "In in place of Al, from the face inwards. That bears on whether it gathers at the face of a growing film of TiAl, or is buried in it. The face was cut from the crystal with a = 2.81, c = 4.06 Å, with Al outermost. Its indices are those of the usual four-atom cell, whose a is √2 times that one. In r²SCAN+rVV10 a thinner clean slab has a lower magnetic state, which isn't used.", "method": "Plane-wave PAW DFT in VASP 6.6.1, with its usual datasets at 450 eV. rev-vdW-DF2 made the structures, from the proposals of the learned potential PET-MAD. RPBE, BEEF-vdW and r²SCAN+rVV10 are single points on those, with all lengths scaled to each one's own lattice. The face is an ideal one, in a small cell with no other defect, and energies are electronic unless they say otherwise. The slab is Al30Ti24, 11.2 Å thick with its lowest 18 atoms held, in a cell of 0.68 nm² by 24.7 Å. Its k-mesh is 3×3 for structures and 4×4 shifted for energies, which are extrapolated from a Gaussian smearing of 0.2 eV, and have a dipole correction. The slab's runs have no spin, and each state was tested for a magnet from one start in rev-vdW-DF2. Against rev-vdW-DF2's, lengths are +1.2% in RPBE, +0.4% in BEEF-vdW, +0.0% in r²SCAN+rVV10. The guest is counted from InH3 less 3/2 H2, in the gas, and the atom that it replaces from solid Al, which needn't be in equilibrium with this compound.", "search": "One Al atom was replaced in each of 3 of its planes. At each site, PET-MAD relaxed 32 starts up to 1.5 Å off the site, and DFT the lowest one or two that stayed within 2.4 Å of it and left the other atoms on theirs. Any structure in which whole planes of the film had slid was set aside, even if lower, since these values are for the unfaulted film. The guest may be lower between the atoms, on top of the face, or where a neighbour has filled the site, none of which is sought here, and nor is any barrier.", "known_errors": ["Our check against measurements, mostly quoted ones, had only lone atoms in pure metals, with no halogen and only two on a lattice site. It added the interstitials' zero-point energies. For the deepest H's energy against the enthalpy of solution in the bulk, in 14 cases (H), rev-vdW-DF2 was off by a mean 0.11 eV (24% of their mean size), and by 21% in the changes between them, which met our mark. The first figure is 42% in RPBE, 52% in BEEF-vdW and 23% in r²SCAN+rVV10. For the face's state against the deepest, beside the enthalpy of segregation, in 15 cases (C, S, Si and H), rev-vdW-DF2 was off by a mean 0.29 eV (23% of their mean size), and by 56% in the changes between them, which missed our mark. The first figure is 25% in RPBE, 25% in BEEF-vdW and 30% in r²SCAN+rVV10. Those on a lattice site were off by 0.70 eV (50%) and 0.75 eV (79%), against measurements that we had marked beforehand as weak.", "In random samples, the differences between a case's states and tops moved by a mean 0.01 eV (1% of their mean size) and at most 0.10 eV, in 174 cases, with two more k-points each way in rev-vdW-DF2. Lone atoms' formation energies then moved by a mean 0.01 eV (1% of their mean size) and at most 0.14 eV, in 171 cases. The Bader charges' grid wasn't tested.", "Our DFT code, a second code with its own datasets, differed on the energies between states and tops by a mean 0.02 eV (1% of their mean size) and at most 0.14 eV, in 122 cases, and in r²SCAN+rVV10 by a mean 0.02 eV (1% of their mean size) and at most 0.15 eV, in 122 cases. It didn't repeat the formation energies.", "On lattice sites, a larger slab moved those differences in rev-vdW-DF2 by a mean 0.11 eV (13% of their mean size) and at most 0.53 eV, in 18 cases, and the formation energies by a mean 0.09 eV (5% of their mean size) and at most 0.59 eV, in 20 cases.", "Between the atoms, a larger slab moved those differences in rev-vdW-DF2 by a mean 0.08 eV (4% of their mean size) and at most 0.37 eV, in 9 cases, and the formation energies by a mean 0.05 eV (4% of their mean size) and at most 0.20 eV, in 9 cases.", "With three times the starts, on the same potential, 1 of 119 states and 1 of 15 tops were new or over 0.05 eV lower."], "sites": [{"site_under_the_outermost_atoms_Å": 0.0, "the_guest_lies": "in the site", "formation_energy_eV": {"rev-vdW-DF2": -2.18, "RPBE": -1.8, "BEEF-vdW": -2.08, "r²SCAN+rVV10": -2.21, "range": "0.41 eV, 20% of their mean size", "signs": "agree"}, "energy_over_that_at_5.5_Å_eV": {"rev-vdW-DF2": -0.67, "RPBE": -0.81, "BEEF-vdW": -0.87, "r²SCAN+rVV10": -0.68, "range": "0.20 eV, 26% of their mean size", "signs": "agree"}, "in_rev-vdW-DF2": {"move_off_the_site_Å": 0.27, "height_over_the_clean_face's_outermost_atoms_Å": 0.27, "nearest_neighbours_Å": {"Al": [2.87, 2.87, 3.0], "Ti": [2.95, 2.95, 2.95, 2.95]}, "bader_charge_e": -0.55, "largest_move_of_a_film_atom_Å": 0.05, "it_and_its_neighbours_Å": "In 0.00 0.00 0.27; Al 0.94 -2.70 0.00; Al -0.93 2.70 0.00; Ti -1.46 -2.01 -1.32; Ti 1.47 2.01 -1.32; Ti -2.40 0.68 -1.31; Ti 2.40 -0.67 -1.31; Al 0.00 0.00 -2.74"}}, {"site_under_the_outermost_atoms_Å": 2.7, "the_guest_lies": "in the site", "formation_energy_eV": {"rev-vdW-DF2": -1.53, "RPBE": -1.01, "BEEF-vdW": -1.23, "r²SCAN+rVV10": -1.54, "range": "0.53 eV, 40% of their mean size", "signs": "agree"}, "energy_over_that_at_5.5_Å_eV": {"rev-vdW-DF2": -0.02, "RPBE": -0.02, "BEEF-vdW": -0.02, "r²SCAN+rVV10": -0.01, "range": "0.01 eV, of values near zero", "signs": "too near zero to tell"}, "in_rev-vdW-DF2": {"move_off_the_site_Å": 0.01, "height_over_the_clean_face's_outermost_atoms_Å": -2.73, "nearest_neighbours_Å": {"Al": [2.81, 2.84, 2.85, 2.85], "Ti": [2.9, 2.9, 2.9, 2.91, 2.91, 2.91, 2.91, 2.91]}, "bader_charge_e": -1.2, "largest_move_of_a_film_atom_Å": 0.09, "it_and_its_neighbours_Å": "In 0.00 0.00 -2.73; Al 0.00 0.00 0.09; Al -0.93 2.69 -2.72; Al 0.93 -2.69 -2.72; Al 0.00 0.00 -5.58; Ti 1.50 2.02 -4.16; Ti -1.50 -2.03 -4.16; Ti -2.44 0.66 -4.16; Ti 2.44 -0.66 -4.16; Ti -1.49 -2.02 -1.26; Ti 1.49 2.02 -1.25; Ti -2.43 0.66 -1.26; Ti 2.43 -0.66 -1.26"}}, {"site_under_the_outermost_atoms_Å": 5.5, "the_guest_lies": "in the site", "formation_energy_eV": {"rev-vdW-DF2": -1.51, "RPBE": -0.99, "BEEF-vdW": -1.22, "r²SCAN+rVV10": -1.53, "range": "0.54 eV, 41% of their mean size", "signs": "agree"}, "in_rev-vdW-DF2": {"move_off_the_site_Å": 0.03, "height_over_the_clean_face's_outermost_atoms_Å": -5.51, "nearest_neighbours_Å": {"Al": [2.84, 2.84, 2.84, 2.86], "Ti": [2.88, 2.89, 2.89, 2.89, 2.89, 2.9, 2.9, 2.9]}, "bader_charge_e": -1.22, "largest_move_of_a_film_atom_Å": 0.08, "it_and_its_neighbours_Å": "In 0.00 0.00 -5.51; Al 0.00 0.00 -8.35; Al -0.93 2.69 -5.52; Al 0.93 -2.69 -5.52; Al 0.00 0.00 -2.66; Ti -1.50 -2.02 -4.10; Ti 1.50 2.03 -4.10; Ti 1.50 2.02 -6.93; Ti -1.50 -2.02 -6.93; Ti 2.44 -0.66 -4.10; Ti -2.44 0.66 -4.10; Ti -2.44 0.66 -6.93; Ti 2.44 -0.66 -6.93"}}], "run_times": ["a search with the learned potential PET-MAD, 4 runs (54 atoms): 40 to 53 s each on 16 vCPUs (AMD EPYC, Intel Xeon).", "rev-vdW-DF2 single point on a slab in our DFT code, 4 runs (54 atoms): 22 to 189 s each on 16 vCPUs (AMD EPYC, Intel Xeon).", "r²SCAN+rVV10 single point on a slab in our DFT code, 4 runs (54 atoms): 67 to 441 s each on 16 vCPUs (AMD EPYC, Intel Xeon)."]}